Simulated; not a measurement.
{"formula": "Lu2Ti4O11", "space_group": "C2/c", "property": "point defect", "of": {"defect": "interstitial H"}, "method": {"name": "DD-RSH-CAM supercell at one k-point, with the atoms held where r²SCAN left them after a search in PBEsol, and corrected for its size", "program": "Our DFT code for the hybrid's energies, with VASP 6.6.1 for the search and the defect's orbitals, our DFT code for the band gap and the permittivities, and pydefect 0.10.1 for the correction", "known_error": "This sort of defect wasn't checked systematically, but donors' levels deeper than 0.1 eV were 0.4 eV from measured ones on average, and anion vacancies' 0.2 eV. Those checks against measurement, and any on this hybrid's levels in the notes, took its energies from VASP, and weren't repeated with our DFT code's, which are used here."}, "notes": ["Charges from +1 to −1 were calculated, in a supercell of 102 atoms whose images lie 10.0 Å apart. There, at one mean-value k-point, away from Γ, VASP relaxed eleven defect structures with PBEsol, and then, with r²SCAN, the best at each charge that the defect held. A relaxation stops, often at its first step in the second functional, once it is predicted to gain under 4 meV more in the first or 8 meV in the second, and that gain is counted. One that runs out of steps may have up to 50 meV left. The size correction (after Kumagai and Oba) uses a static permittivity of 18 to 47 by axis.", "Only its likeliest places were calculated, so a lower one may have been missed. Only the nearest neighbours are listed, so longer bonds may be left out.", "The remaining notes are on the crystal's structure and ground state.", "In a wide-gap oxide of Ti, V, Nb, Ta, Mo or W, the gap in r²SCAN is typically 0 to 15% below the measured edge of absorption, by our tests."], "caution": "Some of these results are doubtful; see the notes after them.", "values": {"host_band_gap_eV": 6.01, "stable_charges": [1, 0], "further_charges_may_be_stable": true, "transition_levels": [{"charges": "+1/0", "above_valence_band_eV": 4.72, "below_conduction_band_eV": 1.28}]}, "structure": {"cell": {"a": 13.235, "b": 4.991, "c": 12.79, "beta": 111.08}, "sites": [["Lu", "8f", 0.1883, -0.0021, 0.1156], ["Ti", "8f", 0.0319, 0.4815, 0.4031], ["Ti", "8f", 0.1118, 0.0161, 0.8236], ["O", "4e", 0, 0.6819, 0.25], ["O", "8f", 0.0427, 0.1607, 0.1681], ["O", "8f", 0.0763, 0.3504, 0.5551], ["O", "8f", 0.1275, 0.2024, 0.9545], ["O", "8f", 0.1641, 0.3103, 0.39], ["O", "8f", 0.2202, 0.1539, 0.7885]], "relaxed_in": "r²SCAN", "starting_structure": "a guess, made by putting other elements into another crystal's structure, and relaxing or resizing it with learned potentials"}, "ground_state": {"method": "r²SCAN", "program": "our DFT code", "energy_above_hull_meV_per_atom": 5, "magnetic_order": "none"}, "notes_on_the_results": {"notes": ["VASP then ran DD-RSH-CAM on four of the defect's structures and on the perfect cell, with the atoms held. Those are the states that were stable in r²SCAN or might become so, and the hybrid hasn't tested any other charge. The valence-band top is the perfect cell's highest level, moved by r²SCAN's step from its k-point to the true top, and the gap of 6.0 eV is DD-RSH-CAM's by our DFT code. DD-RSH-CAM's share of exact exchange falls from 100% at short range to 20% at long range, which is the inverse of the crystal's electronic permittivity, and is half way between at 0.3 Å. Where a band edge is made of d levels whose shell isn't full, DD-RSH-CAM's gap can be far too wide: by 1 to 3 eV in the monoxides from MnO to NiO (Liu et al., 2020, J. Phys.: Condens. Matter 32, 015502). In our tests it is 0.7 eV too wide in TiO₂, whose shell is empty, and in LiCoO₂, whose cobalt has no moment, it is 6.5 eV where HSE06 gives 4.2. Our DFT code then ran each of VASP's DD-RSH-CAM supercells again, with its own PAW files, starting from VASP's spins, and sought no other spin. The hybrid's energies and forces, the potentials for its size corrections and the perfect cell's levels are all our DFT code's. VASP's runs give only the shapes and heights of the defect's orbitals, which decide whether a state counts, and the atoms' shares of the spin.", "As the Fermi level rises through the gap, the defect's charge goes from +1 to 0. (+1/0) lies 4.72 eV above the valence-band top and 1.28 eV below the conduction-band bottom. No negative state was found to be stable in the gap (but no starting structure put a second electron into the first one's distortion).", "Counting from the valence-band top, the study from r²SCAN's energies, in HSE06's gap of 4.8 eV, has (+1/0) at 3.93 eV. That puts (+1/0) 0.87 eV below HSE06's conduction-band bottom. That study's energy at a charge of 0 isn't plain r²SCAN's, whose self-interaction tends to spread a carrier. The trapped electron's energy is taken from its orbital, as calculated in the same structure without that carrier.", "At a charge of +1, it has 1 O at 1.01 Å. At a charge of 0, with one unpaired electron and 80% of the atoms' spin on one Ti, it has 1 O at 0.99 Å.", "At a charge of 0, DD-RSH-CAM leaves a force of 1.3 eV/Å, net of any in the perfect cell, on an atom, so that state might gain up to some tenths of an eV by relaxing. With self-interaction taken out, the study in r²SCAN traps an electron 0.87 eV from the conduction-band bottom, at a charge of 0. Methods can differ by half an eV or more on such a carrier, even on one structure."]}, "run_times": {"this_property": ["Our DFT code, r²SCAN DFPT permittivity and Born charges with their ground state (34 atoms, 30 k-points, further k-points of its own for the field's response): 49 s on 16 vCPUs (Intel Xeon).", "Our DFT code, RPA@r²SCAN dielectric matrix at one q-point with its ground state (34 atoms, 3 k-points, 1,644 empty bands, 150 eV screening cutoff): 51 s on 16 vCPUs (AMD EPYC).", "Our DFT code, DD-RSH-CAM single point (34 atoms, 25 k-points): 3.8 min on 16 vCPUs (Intel Xeon).", "Our DFT code, DD-RSH-CAM's screened stand-in single point with band energies (34 atoms, 25 k-points, bands at 5 k-points): 4.0 min on 16 vCPUs (AMD EPYC).", "Our DFT code, r²SCAN single point (34 atoms, 30 k-points): 36 s on 4 vCPUs (Intel Xeon).", "Our DFT code, HSE06 single point with band energies (34 atoms, 25 k-points, bands at 5 k-points): 3.6 min on 16 vCPUs (AMD EPYC).", "Our DFT code, r²SCAN single point with band energies (34 atoms, 54 k-points, bands at 4 k-points): 7 s on 16 vCPUs (AMD EPYC).", "Our DFT code, r²SCAN DFPT Γ-point phonons, permittivity and Born charges with their ground state (34 atoms, 30 k-points, further k-points of its own for the field's response): 2.1 min on 16 vCPUs (AMD EPYC).", "pydefect, finite-size charge corrections, 20 runs: 2 to 4 s each on 4 vCPUs, summing to 52 s.", "pydefect, finite-size charge corrections, 2 runs: 3 s each on 16 vCPUs.", "Our DFT code, DD-RSH-CAM single point of a supercell, 5 runs (1 k-point): from 4.8 min (102 atoms) to 24 min (103 atoms, spin-polarised) on 4 vCPUs (Intel Xeon), summing to 88 min.", "Its runs, timed or not, include those on the perfect crystal, and the semilocal search for the defect's structures."]}}